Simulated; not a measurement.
{"formula": "CsEu(CO3)2", "space_group": "C2/c", "property": "Mössbauer parameters", "of": {"nucleus": "151Eu"}, "method": {"name": "r²SCAN", "program": "dft", "known_error": "In our tests its isomer shifts missed 26 measured ones by 1.3 mm/s on average, of a range of 14."}, "notes": ["The parameters are for atoms at rest. Velocities are for the γ ray of 21.54 keV. The coupling is eQVzz, for the ground level's tabulated quadrupole moment Q of +903 mb (Stone, IAEA, INDC(NDS)-0833, 2021).", "The isomer shift is against EuF₃, from the density at the nucleus by a straight line that is fitted to the measured shifts of 26 sites. It spreads the shifts of Eu(II) about half as widely again as they are measured. For Eu(III) it has held only in oxides and a fluoride. Beside Cl and Br, r²SCAN left that ion partly divalent, and its shift 4 mm/s too low. We haven't compared this nucleus's calculated couplings with measured ones.", "Spin–orbit coupling is left out, which can move the gradients at and beside Eu. In our tests it moved some heavy elements' by next to nothing, and Bi's in Bi₂Se₃ by over half.", "The gradients are those of the magnetic state, whose order, uneven filling of the orbitals or slight distortion can give a site a gradient or an asymmetry that the structure's symmetry forbids.", "The remaining notes are on the crystal's structure and ground state.", "r²SCAN puts Eu's filled 4f levels too high, which narrows the gap of a compound of divalent Eu or closes it, and its volume can be 5% too small. It also binds trivalent Eu too weakly, by about 0.6 eV for each Eu atom beyond its usual error, in our test against measurement.", "Beside the open 4f shell of trivalent Ce, Eu or Yb, the gap in r²SCAN usually opens at the 4f levels, and was 4 to 8 times too narrow in our tests on five oxides.", "r²SCAN can choose the wrong magnetic order, or give one to a crystal that really has none."], "caution": "The crystal's structure or ground state is in some doubt; see the notes after the results.", "structure": {"cell": {"a": 9.147, "b": 9.419, "c": 7.469, "beta": 111.31}, "sites": [["Cs", "4e", 0, 0.098, 0.25], ["Eu", "4e", 0, 0.5978, 0.25], ["C", "8f", 0.2186, 0.3735, 0.2392], ["O", "8f", 0.085, 0.3778, 0.0969], ["O", "8f", 0.177, 0.2187, 0.7492], ["O", "8f", 0.2406, 0.4676, 0.3713]], "relaxed_in": "r²SCAN", "starting_structure": "a guess, made by putting other elements into another crystal's structure, and relaxing or resizing it with learned potentials"}, "values": {"sites": {"Eu": {"isomer_shift_mm_per_s": -0.8, "quadrupole_coupling_mm_per_s": null}}}, "ground_state": {"method": "r²SCAN", "program": "dft", "energy_above_hull_meV_per_atom": 0, "magnetic_order": "ferromagnetic", "kind_of_order_is_decided_in_this_method": false}, "notes_on_the_results": {"notes": ["At Eu the calculation gives a quadrupole coupling eQVzz of −9.68 mm/s, from Vzz = −7.71 at 71° to its shortest bond (to O) and η = 0.22, with Vzz in 10²¹ V/m².", "No quadrupole coupling is given as a value, since the f shell isn't half full, and this calculation can't be relied on for which of its orbitals are filled.", "No hyperfine field is given, since in our tests at Eu and Gd its contact part was 3 to 8 times the whole measured field.", "The remaining notes are on the crystal's structure and ground state.", "Its Eu has a moment of about 6 μB, which marks it as trivalent, or nearly so. The real trivalent ion has no moment in its ground state, since its orbital moment, which is left out here, cancels its spin. r²SCAN also puts its one empty majority-spin 4f level at or just above the Fermi level, which closes any real gap or makes it far too narrow.", "The magnetic order is undecided, since the lowest states are too close to rank with confidence.", "The gap depends on the order: in r²SCAN and on the same k-points, another state, with opposed spins and no net moment, has a gap that is 0.07 eV wider."]}, "run_times": {"this_property": ["r²SCAN single point with electric field gradients (20 atoms, 144 k-points, spin-polarised): 91 s on 16 vCPUs (Intel Xeon)."]}}